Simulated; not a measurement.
{"formula": "Ba4Nd2Cu2O9", "space_group": "P-4n2", "property": "piezoelectric response", "method": {"name": "r²SCAN, from the Berry phases and stresses of strained cells, the Born charges and the vibrations at Γ, at 0 K", "program": "our DFT code", "known_error": "In our tests of r²SCAN on three crystals like wurtzite, d₃₃ was 2 to 20% from the measured one, and a soft crystal's coefficients, or those whose electrons' and atoms' parts largely cancel, can be much further off; none of those tests used our PAW files with 4f in the core or was on a magnet."}, "notes": ["The remaining notes are on the crystal's structure and ground state.", "Nd is calculated as trivalent, with its 4f electrons held in the core, so their moment and levels are left out. Its PAW file is pslibrary's, regenerated with an added f projector that was set by agreement with VASP.", "r²SCAN can choose the wrong magnetic order, or give one to a crystal that really has none."], "caution": "Some of these results are doubtful; see the notes after them.", "values": {"largest_longitudinal_e_C_per_m2": null, "largest_longitudinal_d_pC_per_N": null, "largest_shear_d_pC_per_N": null, "size_of_hydrostatic_d_pC_per_N": null, "largest_longitudinal_g_mV_m_per_N": null, "largest_thickness_coupling_k2_percent": null, "largest_shear_thickness_coupling_k2_percent": null, "largest_clamped_film_e31f_C_per_m2": null, "largest_harvesting_figure_GPa": null, "e_C_per_m2": null, "d_pC_per_N": null}, "structure": {"cell": {"a": 11.981, "c": 3.869}, "sites": [["Ba", "8i", 0.1126, 0.1706, 0.7572], ["Nd", "4f", 0.3892, 0.1108, 0.25], ["Cu", "4f", 0.1012, 0.3988, 0.25], ["O", "2a", 0, 0, 0], ["O", "4f", 0.2539, 0.2461, 0.25], ["O", "4g", 0.4065, 0.9065, 0.25], ["O", "8i", 0.0231, 0.7107, 0.2505]], "relaxed_in": "r²SCAN", "starting_structure": "a measured one from the Crystallography Open Database"}, "ground_state": {"method": "r²SCAN", "program": "our DFT code", "energy_above_hull_meV_per_atom": 0, "magnetic_order_without_4f_moments": "antiferromagnetic"}, "notes_on_the_results": {"notes": ["No reliable coefficients were found. The lowest vibration at Γ has a frequency of 14i cm⁻¹, which is within its error of zero, so the calculation can't tell whether the crystal would distort. That vibration's kinetic energy is 66% Ba and 25% O.", "The remaining notes are on the crystal's structure and ground state.", "Without a U, the gap in r²SCAN of a compound with moments on an open d shell can be several times too narrow."]}, "run_times": {"this_property": ["Our DFT code, r²SCAN finite-difference Γ-point phonons with their ground state (68 atoms, 24 k-points, spin-polarised): 3.0 h on 16 vCPUs (AMD EPYC).", "Our DFT code, r²SCAN single point with Berry-phase polarisation, 27 runs (68 atoms, 5×5×5 k-mesh, spin-polarised): 3.6 to 18 min each on 16 vCPUs, summing to 4.0 h.", "Our DFT code, HSE06 single point, unfinished (68 atoms, 3×3×3 k-mesh, spin-polarised): 5.0 h on 16 vCPUs (AMD EPYC).", "Our DFT code, PBEsol+U single point, 3 runs (68 atoms, spin-polarised): from 47 s (3×3×3 k-mesh) to 2.2 min (45 k-points) on 16 vCPUs, summing to 3.9 min.", "Our DFT code, PBEsol+U search for the lowest filling of the orbitals (68 atoms, 3 k-points, spin-polarised, light settings): 40 s on 4 vCPUs (AMD EPYC).", "Our DFT code, PBEsol+U single point with band energies, 2 runs (68 atoms, 45 k-points, spin-polarised): 7.2 min (bands at 18 k-points) and 8.3 min (bands at 22 k-points) on 16 vCPUs (Intel Xeon).", "Our DFT code, PBEsol+U DFPT permittivity and Born charges with their ground state (68 atoms, 24 k-points, 128-point k-mesh for the field's response in a reduced basis, spin-polarised): 58 min on 32 vCPUs (Intel Xeon).", "Together these used 227 vCPU-hours."]}}